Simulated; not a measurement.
{"formula": "Ti2O3", "space_group": "Pnma", "property": "a calculation that gave no result", "of": {"calculation": "spin-polarised G₀W₀", "settings": {"start": "r²SCAN"}}, "method": {"name": "spin-polarised G₀W₀, for the crystal as relaxed in r²SCAN+U (U = 1.4 eV on Ti)", "program": "VASP 6.6.1"}, "notes": ["The remaining notes are on the crystal's structure and ground state.", "A real form can lie above another if it is made at high pressure or temperature. DFT can also misrank two forms, as r²SCAN puts rutile above anatase, and hcp Co above bcc.", "r²SCAN+U can choose the wrong magnetic order, or give one to a crystal that really has none.", "A U can give moments to a compound with one d electron that really has none, as it does the metal SrVO₃, and VO₂, whose ions really pair."], "caution": "The crystal's structure or ground state is in some doubt; see the notes after the results.", "structure": {"cell": {"a": 7.846, "b": 2.881, "c": 8.173}, "sites": [["Ti", "4c", 0.0249, 0.25, 0.1842], ["Ti", "4c", 0.1926, 0.25, 0.5172], ["O", "4c", 0.1213, 0.25, 0.9472], ["O", "4c", 0.29, 0.25, 0.1893], ["O", "4c", 0.4436, 0.25, 0.8749]], "relaxed_in": "r²SCAN+U (U = 1.4 eV on Ti)", "starting_structure": "a calculated one from the Materials Project"}, "ground_state": {"method": "r²SCAN+U", "program": "our DFT code", "energy_above_hull_meV_per_atom": 63, "magnetic_order": "antiferromagnetic"}, "notes_on_the_results": {"notes": ["In so large a cell the basis's effect is found with parallel spins, and with those r²SCAN+U settled in another state.", "The remaining notes are on the crystal's structure and ground state.", "The crystal lies 63 meV per atom above another structure of this formula, one from OQMD in space group Immm.", "Another structure of this formula, one from the Materials Project in space group C2/c, lies 52 meV per atom below the crystal.", "In its magnetic order, a distortion shifts atoms by up to 0.01 Å, which is averaged out in the structure that is given."]}, "run_times": {"this_calculation": ["VASP, G₀W₀@r²SCAN quasiparticle energies with ground states in r²SCAN+U and r²SCAN (20 atoms, 3 k-points, 496 bands, 100 eV screening cutoff, spin-polarised): 15 min on 16 vCPUs (AMD EPYC).", "VASP, G₀W₀@r²SCAN+U quasiparticle energies with their ground state (20 atoms, 3 k-points, 496 bands, 100 eV screening cutoff, spin-polarised): 4.2 min on 16 vCPUs (Intel Xeon).", "Together these used 5.1 vCPU-hours."]}}